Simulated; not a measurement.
{"formula": "Cs2PSe5", "space_group": "P-1", "property": "band gap", "method": {"name": "HSE06, without phonons or spin–orbit coupling, but for the values that name the coupling", "program": "dft", "known_error": "In our tests on 150 semiconductors to which it gave 1 to 4 eV, HSE06 missed the measured gap by 0.3 eV on average, and was up to about 1 eV too narrow in ionic ones."}, "notes": ["HSE06's band edges were sought on its k-mesh, at points where the ground state's bands lie at or near their edges, and where its own levels pointed to a narrower gap. So a place that symmetry doesn't fix is usually taken from those bands, and is only rough.", "Coordinates of k are in the reciprocal axes of the conventional cell."], "structure": {"cell": {"a": 7.371, "b": 7.434, "c": 10.161, "alpha": 85.92, "beta": 88.45, "gamma": 86.04}, "sites": [["Cs", "2i", 0.1954, 0.3562, 0.361], ["Cs", "2i", 0.2176, 0.7789, 0.9676], ["P", "2i", 0.2514, 0.2886, 0.7799], ["Se", "2i", 0.0198, 0.1648, 0.7061], ["Se", "2i", 0.2708, 0.276, 0.9956], ["Se", "2i", 0.3069, 0.5421, 0.6732], ["Se", "2i", 0.4006, 0.8936, 0.4586], ["Se", "2i", 0.4897, 0.908, 0.2383]], "relaxed_in": "r²SCAN+rVV10", "starting_structure": "a calculated one from the Materials Project"}, "values": {"band_gap_eV": 2.33, "gap_type": "indirect", "valence_top_at": "near k = (0.26, −0.03, 0.47)", "conduction_bottom_at": "zone-boundary point k = (0, 0.5, 0.5)", "least_direct_gap_eV": 2.45, "least_direct_gap_at": "zone-boundary point k = (0, 0.5, 0.5)", "band_gap_with_spin_orbit_eV": 2.32}, "ground_state": {"method": "r²SCAN+rVV10", "program": "dft", "energy_above_hull_meV_per_atom": 1, "band_gap_eV": 1.72, "magnetic_order": "none"}, "notes_on_the_results": {"notes": ["The gap with spin–orbit coupling is HSE06's, less the 0.01 eV that the coupling takes from the gap in r²SCAN on this structure."]}, "run_times": {"this_property": ["HSE06 single point with band energies (16 atoms, 18 k-points, bands at 7 k-points): 46 s on 32 vCPUs (AMD EPYC).", "r²SCAN single point, 2 runs (16 atoms): 26 s (18 k-points) and 41 s (75 k-points) on 4 vCPUs.", "r²SCAN single point with band energies, 2 runs (16 atoms, 18 k-points): 17 s (bands at 37 k-points) and 19 s (bands at 74 k-points) on 16 vCPUs (Intel Xeon).", "r²SCAN single point with band energies (16 atoms, 18 k-points, bands at 15 k-points): 13 s on 4 vCPUs (AMD EPYC 9R45).", "r²SCAN+SOC single point with band energies (16 atoms, 18 k-points, with a search for the band edges over many further k-points): 25 s on 16 vCPUs (AMD EPYC).", "Together these used 46 vCPU-minutes.", "Of these, the runs added for a study of the band edges with spin–orbit coupling (methods run: r²SCAN, r²SCAN+SOC) used 22 vCPU-minutes.", "A calculation may also rest on runs that weren't added for it."]}}